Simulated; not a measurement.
{"formula": "BaSnTeO6", "space_group": "P312", "property": "lattice thermal conductivity", "of": {"temperature_K": 600}, "method": {"name": "the phonons' Boltzmann equation with three-phonon, four-phonon and isotope scattering, and wave-like tunnelling between branches, on forces from r²SCAN", "program": "The DFT code, phono3py 4.13 and FourPhonon 1.3, with our own scripts for the force constants", "known_error": "In our test of r²SCAN near 300 K on 44 crystals that are bonded in three dimensions, it lay typically 13% above single crystals' measured values and 50% above polycrystals', and one in ten was off by a factor of 2."}, "notes": ["The crystal is taken as perfectly ordered, and any mixing of its elements on one kind of site, as in a solid solution, would usually lower the conductivity, and greatly if their masses differ widely.", "The conductivity is a mean over directions, for the perfect lattice as it is at 0 K, whether or not that survives to this temperature.", "The force constants were fitted to the forces in 158 randomly displaced supercells, with Born charges found by perturbation theory with r²SCAN.", "The strongest bonds set the cubic forces' share, which says little of a loosely held atom.", "The carriers' medians are weighted by the heat that each mode carries, and that of the free path needn't be the product of the other two. These medians follow whichever modes still carry the heat, so more scattering can raise them.", "Branches are counted from the lowest at each wavevector.", "The phonons' mesh has 1,089 wavevectors, and a listed mode's share of the heat is that of all its equivalent wavevectors together. The modes nearest Γ also stand for the longer waves that the mesh misses, so their shares, and those of the lowest frequencies, depend on the mesh.", "Tunnelling between branches is in the conductivity, and is left out of the shares of the heat and of the medians.", "The grains' walls are taken to scatter every phonon. The values by axis within one grain have the bulk crystal's tunnelling.", "Wavevectors q are in the reciprocal axes of the conventional cell.", "The values leave out spin–orbit coupling.", "The remaining notes are on the crystal's structure and ground state.", "The gap in r²SCAN is typically 20 to 30% too narrow, by our tests."], "values": {"conductivity_W_per_m_K": 3.3, "conductivity_by_axis_W_per_m_K": {"a": 3.9, "b": 3.9, "c": 2.0}, "isotopically_pure_conductivity_W_per_m_K": 3.3, "conductivity_in_100_nm_grains_W_per_m_K": 2.7, "conductivity_by_axis_within_one_100_nm_grain_W_per_m_K": {"a": 3.3, "b": 3.3, "c": 1.5}, "frequency_below_which_heat_is_carried_in_100_nm_grains_cm-1": {"50%": 69, "90%": 249}, "percent_of_heat_by_the_lowest_three_branches_in_100_nm_grains": 65, "lattice_thermal_diffusivity_mm2_per_s": 1.4, "isochoric_heat_capacity_MJ_per_m3_K": 2.4, "heat_carriers": {"median_free_path_nm": 13, "median_speed_km_per_s": 2.5, "median_lifetime_ps": 5.6, "percent_of_heat_capacity_that_carries_half_the_heat": 2.2}, "frequency_below_which_heat_is_carried_cm-1": {"50%": 62, "90%": 233}, "percent_of_heat_by_frequency_cm-1": {"0 to 50": 36, "50 to 100": 39, "100 to 150": 9, "150 to 200": 5, "200 to 250": 3, "250 to 300": 4, "over 300": 4}, "percent_of_heat_by_branch": {"1": 20, "2": 22, "3": 29, "4": 4, "5": 2, "6": 4, "7 to 27": 19}, "modes_that_carry_the_most_heat": [{"branch": 3, "at": "q = (1/11, 0, 0)", "equivalent_wavevectors": 6, "frequency_cm-1": 39, "speed_km_per_s": 5.8, "lifetime_ps": 25, "percent_of_heat": 8.0}, {"branch": 2, "at": "q = (1/11, 0, 1/9)", "equivalent_wavevectors": 12, "frequency_cm-1": 26, "speed_km_per_s": 2.7, "lifetime_ps": 29, "percent_of_heat": 3.5}, {"branch": 3, "at": "q = (1/11, 0, 1/9)", "equivalent_wavevectors": 12, "frequency_cm-1": 46, "speed_km_per_s": 5.2, "lifetime_ps": 6.7, "percent_of_heat": 2.9}, {"branch": 3, "at": "q = (0, 0, 1/9)", "equivalent_wavevectors": 2, "frequency_cm-1": 28, "speed_km_per_s": 4.2, "lifetime_ps": 43, "percent_of_heat": 2.5}, {"branch": 1, "at": "q = (1/11, 0, 1/9)", "equivalent_wavevectors": 12, "frequency_cm-1": 24, "speed_km_per_s": 3.2, "lifetime_ps": 13, "percent_of_heat": 2.1}, {"branch": 3, "at": "q = (1/11, 1/11, 0)", "equivalent_wavevectors": 6, "frequency_cm-1": 66, "speed_km_per_s": 5.1, "lifetime_ps": 9.4, "percent_of_heat": 1.7}, {"branch": 2, "at": "q = (1/11, 1/11, 0)", "equivalent_wavevectors": 6, "frequency_cm-1": 34, "speed_km_per_s": 3.0, "lifetime_ps": 19, "percent_of_heat": 1.2}, {"branch": 2, "at": "q = (1/11, 0, 0)", "equivalent_wavevectors": 6, "frequency_cm-1": 21, "speed_km_per_s": 3.2, "lifetime_ps": 12, "percent_of_heat": 1.2}], "heat_capacity_weighted_anharmonic_linewidth_percent_of_frequency": 2.4, "cubic_forces_at_classical_thermal_displacements_percent_of_harmonic": 19, "four_phonon_percent_of_heat_carrying_phonons_scattering": 12, "tunnelling_percent_of_conductivity": 8}, "structure": {"cell": {"a": 5.352, "c": 5.778}, "sites": [["Ba", "1a", 0, 0, 0], ["Sn", "1d", "1/3", "2/3", 0.5], ["Te", "1f", "2/3", "1/3", 0.5], ["O", "6l", 0.3922, 0.0184, 0.6927]], "relaxed_in": "r²SCAN", "starting_structure": "a calculated one, made by putting other elements into a structure from the Materials Project or the Crystallography Open Database and relaxing it with the learned potential PET-OMat"}, "ground_state": {"method": "r²SCAN", "program": "dft", "energy_above_hull_meV_per_atom": 0, "magnetic_order": "none"}, "notes_on_the_results": {"notes": ["The conductivity would be 14% higher without four-phonon scattering, and unchanged in the relaxation-time approximation.", "Our own correction for the longest sound waves, which phono3py's mesh samples poorly, gives 9% of the conductivity.", "Tunnelling isn't calculated again for the mean values without four-phonon scattering, with one isotope of each element and in grains, but is held at 0.26 W/(m K).", "By the fitted force constants, the lowest optical mode at Γ is 93 cm⁻¹, moving the atoms mostly perpendicular to c, with 71% of its kinetic energy on Ba and 10% on Te; and the lowest mode of the waves that double the cell, at L, is 40 cm⁻¹, moving the atoms mostly perpendicular to c, with 50% of its kinetic energy on Ba, 17% on Sn, 17% on O and 15% on Te.", "A separate calculation of its harmonic spectrum, by frozen waves, found no imaginary mode at its own wavevectors."]}, "run_times": {"this_property": ["Drawing of randomly displaced supercells: 1 s on 4 vCPUs (Intel Xeon).", "r²SCAN single point, 146 runs: from 12 s (27 atoms, 2×2×2 k-mesh) to 27 s (36 atoms, 12 k-points) on 4 vCPUs (AMD EPYC), summing to 46 min.", "r²SCAN single point, 16 runs (45 atoms): from 7 s to 13 s (both of those: 9 k-points) on 16 vCPUs (AMD EPYC), summing to 2.8 min.", "r²SCAN DFPT permittivity and Born charges with their ground state (9 atoms, 81 k-points, further k-points of its own for the field's response): 22 s on 4 vCPUs (AMD EPYC).", "phono3py and FourPhonon, phonon Boltzmann transport with three-phonon scattering and randomly sampled four-phonon processes, after a fit of force constants to given forces (9 atoms, 1,089 three-phonon q-points): 3.8 min on 16 vCPUs (Intel Xeon).", "Together these used 4.8 vCPU-hours."]}}